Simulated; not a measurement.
{"step": "CH3CNC* + O* → CH2CNC* + OH*", "face": "Ru(0001)", "about": "Part of a network of reactions for the thermal atomic layer deposition of Ru on itself. The slab was cut from the crystal at rev-vdW-DF2's lattice (a = 2.711, c = 4.276 Å), and is 6.4 Å thick, with its lowest 50% of atoms held. In rev-vdW-DF2's tests of this slab with Cl, CO and an adatom, a finer k-mesh than the energies' moved an energy of adsorption by up to 0.01 eV (0.5%), a wider cell (where the site was the same) by 0.01 eV (0.6%), and more held layers by 0.07 eV (3.3%), where the percentages are of those energies' mean size.", "method": "Plane-wave PAW DFT in our DFT code. rev-vdW-DF2 made the structures and vibrations, from starts that learned potentials proposed, and r²SCAN+rVV10, optB88-vdW and RPBE are single points on those structures. optB88-vdW is close kin to rev-vdW-DF2, so their agreement shows little, and RPBE has no dispersion, so it binds large fragments too weakly. A star marks what is adsorbed. Each fragment is alone in its cell on a clean face, where a film that grows is crowded and rough. Energies are electronic, with no zero-point energy unless they say so. The slab is Ru64, with its lowest 32 atoms held, in a cell of 1.02 nm² by 22.5 Å, with a dipole correction. Its k-mesh is 2×2 shifted for structures and 3×3 shifted for energies, which are extrapolated from a Gaussian smearing of 0.2 eV. Each energy had a search for lower electronic states. rev-vdW-DF2's also tested for a magnet, and the other methods have spin only where it found one. Wavenumbers are with the slab held still, so by the reduced mass the stretch of a bond to one of its atoms is too low, by up to about half where that atom is much the lighter. Reactants and products are each at their lowest found, and apart, from runs that aren't among those timed here. Atoms count as bonded within 1.22 times the sum of their covalent radii plus 0.1 Å, and hollows of different stacking aren't told apart.", "search": "The learned potential PET-MAD began 18 scans and 40 guesses with the bonds half made, and refined the lowest, which it also tried at 24 other places. Another learned potential climbed from 32 copies of the lowest tops. DFT tried 4 of the lowest paths, and a lower one may exist. Moves between sites and conformers are taken to be faster than the step. One calculator jumped between all these structures, which is the likely cause of any warning on its trajectory's energy.", "known_errors": ["Against 15 barriers of small molecules on Ru, Rh, Ir and NiAl, derived from measurements (three are those of functionals that match molecular beams, one of them RPBE), the mean absolute error was 0.41 eV (46% of the mean size) in rev-vdW-DF2, 0.50 (55%) in r²SCAN+rVV10, 0.35 (39%) in optB88-vdW and 0.16 (18%) in RPBE. On average rev-vdW-DF2 put the 7 from the gas 0.56 eV (77%) too low, the 5 splittings on the surface 0.29 eV (31%) too low and the 3 recombinations 0.28 eV (22%) too high. In rev-vdW-DF2, 29 differences between them of over 0.2 eV (0.87 on average) were 58% off, and 86% had the right sign. So rev-vdW-DF2 missed our pass mark (0.2 eV and 25%, with differences under 50% off and 85% right in sign). RPBE met it. Trends between faces are barely tested. No measured case had a halogen, a precursor or a large ligand, or was on Mo or a silicide.", "A random 162 steps were searched again on PET-MAD alone, about three times as hard and from another seed. In rev-vdW-DF2 its top was over 0.1 eV lower (about 14% of a typical barrier) in 24, and that much higher in 11. Only 10 of the lower ones were converged saddles that lead to the products, and those were at most 0.5 eV lower.", "As a test of the program alone, VASP made r²SCAN+rVV10 single points on the same structures for 1099 steps of smaller fragments without spin. Its barriers differed from our DFT code's by a mean 0.004 eV (0.6% of their mean size), and by at most 0.03."], "outcome": "The top is a saddle that was converged on DFT's forces, with a negative curvature along its mode. DFT relaxations from its two sides gave the structures before and after it. Those could stop at 0.05 eV/Å, so either may be a shelf and no true minimum.", "top_above_the_reactants_eV": {"rev-vdW-DF2": 1.38, "r²SCAN+rVV10": 1.45, "optB88-vdW": 1.46, "RPBE": 1.49, "range": "0.11 eV, 8% of their mean size (0.08 eV without RPBE)"}, "reaction_energy_eV": {"rev-vdW-DF2": 0.49, "r²SCAN+rVV10": 0.55, "optB88-vdW": 0.53, "RPBE": 0.56, "range": "0.07 eV, 13% of their mean size (0.06 eV without RPBE)", "signs": "agree"}, "rates": {"about": "By transition-state theory, at kT/h over the highest in free energy of the top and the two sides, with no tunnelling, diffusion or count of equivalent paths. Where two fragments meet, a constant is per site, and is to be multiplied by both coverages. The adsorbate's atoms vibrate harmonically on a rigid slab, with imaginary modes and those under 50 cm⁻¹ raised to that, which understates the entropy of what is loosely bound.", "°C": [200, 300, 400], "forward": {"rev-vdW-DF2_zero_point_change_to_the_top_eV": -0.14, "rev-vdW-DF2_prefactor_over_the_top_at_300_°C_per_s": "2.6e+12", "log10_rate_constant_per_s": {"rev-vdW-DF2": [-0.9, 1.5, 3.1], "r²SCAN+rVV10": [-1.6, 0.9, 2.6], "optB88-vdW": [-1.7, 0.8, 2.5], "RPBE": [-2.0, 0.5, 2.3], "range": [1.1, 1.0, 0.8], "range_without_RPBE": [0.8, 0.7, 0.6]}}, "backward": {"rev-vdW-DF2_zero_point_change_to_the_top_eV": -0.11, "rev-vdW-DF2_prefactor_over_the_top_at_300_°C_per_s": "3.4e+12", "log10_rate_constant_per_s": {"rev-vdW-DF2": [4.2, 5.7, 6.7], "r²SCAN+rVV10": [4.0, 5.5, 6.5], "optB88-vdW": [3.8, 5.3, 6.4], "RPBE": [3.8, 5.3, 6.4], "range": [0.4, 0.4, 0.3], "range_without_RPBE": [0.4, 0.4, 0.3]}}}, "in_rev-vdW-DF2": {"apart": {"CH3CNC*": "C to 3 Ru; N to 1 Ru; C to 2 Ru", "O*": "O to 3 Ru", "CH2CNC*": "C to 3 Ru; N to 1 Ru; C to 2 Ru; C to 1 Ru", "OH*": "O to 3 Ru"}, "along_the_path": {"before": {"eV_against_the_top_on_the_structures_mesh": -1.24, "parting_C4–H6_Å": 1.1, "forming_H6–O8_Å": 2.64, "bonded": "C to 3 Ru; N to 1 Ru; C to 2 Ru; O to 3 Ru"}, "top": {"eV_against_the_top_on_the_structures_mesh": 0.0, "parting_C4–H6_Å": 1.45, "forming_H6–O8_Å": 1.24, "bonded": "C to 3 Ru; N to 1 Ru; C to 2 Ru; C to 1 Ru; H to 1 Ru; O to 3 Ru"}, "after": {"eV_against_the_top_on_the_structures_mesh": -0.93, "parting_C4–H6_Å": 3.68, "forming_H6–O8_Å": 0.97, "bonded": "C to 3 Ru; N to 1 Ru; C to 2 Ru; C to 1 Ru; O to 3 Ru"}}, "at_the_top": {"bonds_to_the_slab_Å": {"C1–Ru(s)": [2.0, 2.04, 2.08], "N2–Ru(s)": [2.19], "C3–Ru(s)": [2.08, 2.28], "C4–Ru(s)": [2.38], "H6–Ru(s)": [1.97], "O8–Ru(s)": [2.03, 2.04, 2.28]}, "own_bonds_Å": {"C1–N2": 1.36, "N2–C3": 1.4, "C3–C4": 1.47, "C4–H5": 1.11, "C4–H7": 1.09, "H6–O8": 1.24}, "bader_charge_e": -1.55, "bader_charges_e": {"C1": -0.01, "N2": -1.0, "C3": 0.13, "C4": -0.25, "H5": 0.07, "H6": 0.4, "H7": 0.05, "O8": -0.95}, "work_function_eV": {"clean": 5.3, "with_it": 5.1}, "d_band_centre_of_the_bonded_atoms_when_clean_eV": -1.46, "largest_move_of_a_slab_atom_Å": 0.15, "wavenumbers_cm-1": "1401i 169 219 281 294 326 368 408 440 474 513 540 590 617 884 956 1025 1112 1123 1161 1367 1419 2890 3061", "structure_Å": "C1 0.00 0.00 1.26; N2 -0.27 1.06 2.07; C3 -1.36 1.87 1.70; C4 -1.48 3.16 2.37; H5 -0.79 3.25 3.24; H6 -0.57 4.21 1.92; H7 -2.49 3.48 2.64; O8 0.33 4.85 1.38; Ru(s) -1.35 -0.81 0.03; Ru(s) 1.49 -0.77 0.11; Ru(s) 0.13 1.63 -0.01; Ru(s) -2.61 1.56 0.07; Ru(s) -1.33 3.94 0.13; Ru(s) 1.56 3.92 0.05; Ru(s) 0.10 6.38 0.06"}}, "run_times": ["a search for a fragment's poses with the learned potential PET-MAD (71 atoms): 161 s on 16 vCPUs (AMD EPYC).", "a search for a step's saddles with the learned potential PET-MAD (72 atoms): 892 s on 16 vCPUs (AMD EPYC).", "rev-vdW-DF2 search for a saddle and its ends in our DFT code, with the learned potential PET-MAD choosing the steps, 2 runs (72 atoms): 336 to 635 s each on 16 vCPUs (AMD EPYC).", "rev-vdW-DF2 relaxation of a slab in our DFT code (64 atoms): 29 s on 16 vCPUs (AMD EPYC).", "rev-vdW-DF2 single point on a slab in our DFT code, with a search for lower electronic states, 3 runs (64 to 72 atoms): 16 to 310 s each on 16 vCPUs (AMD EPYC).", "r²SCAN+rVV10 single point on a slab in our DFT code, with a search for lower electronic states, 2 runs (64 to 72 atoms): 130 to 181 s each on 16 vCPUs (AMD EPYC).", "optB88-vdW single point on a slab in our DFT code, with a search for lower electronic states, 2 runs (64 to 72 atoms): 32 to 45 s each on 16 vCPUs (AMD EPYC).", "RPBE single point on a slab in our DFT code, with a search for lower electronic states, 2 runs (64 to 72 atoms): 24 to 33 s each on 16 vCPUs (AMD EPYC).", "searches for saddles and their ends with a learned potential, and not DFT (72 atoms): 14 s on one shared H100.", "rev-vdW-DF2 force constants of an adsorbate by finite differences in our DFT code, 2 runs (72 atoms): 258 to 295 s each on 16 vCPUs (AMD EPYC)."]}